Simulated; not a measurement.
{"formula": "Mg3Co2O7", "space_group": "Cmc2_1", "property": "infrared spectrum", "method": {"name": "r²SCAN+U (U = 2.3 eV on Co), from the harmonic vibrations at Γ and the Born charges, with those charges from Berry phases, and with the electronic permittivity in HSE06", "program": "dft", "known_error": "In our tests of r²SCAN on 200 measured infrared and Raman lines of 41 crystals, half of the frequencies were within 1.6% and nine in ten within 7%, soft ones worst, but no intensity was compared with a measurement; none of those tests was on a magnet."}, "notes": ["In our tests HSE06's electronic permittivity was 5% below the measured one in MnO, and 7 to 25% below PBEsol+U's in four oxides.", "By symmetry, the optical modes are 17A2, seen in Raman spectra alone; and 18A1 + 16B1 + 18B2, seen in both Raman and infrared spectra.", "Only a few kinds of bond are examined in naming a mode's motion, so it may also stretch others.", "The magnetic order has less symmetry than the atoms, and the modes are averaged over its domains, so any splitting that it causes is left out.", "The lines are at their harmonic, transverse frequencies. Stability away from Γ wasn't calculated. Intensities are areas, averaged over directions and for a mole of the formula as it's written. A relative one has the largest as 100, and is null where symmetry forbids the line. Brackets give the direction of the field that is absorbed. Only the main shares of the kinetic energy are given.", "The remaining notes are on the crystal's structure and ground state.", "In our tests on oxides, the gap in r²SCAN with a U missed measured ones by 0.5 eV on average, and was about as often too wide as too narrow.", "r²SCAN+U can choose the wrong magnetic order, or give one to a crystal that really has none."], "caution": "Some of these results are doubtful; see the notes after them.", "values": {"infrared_active_lines": 52, "strongest_line_cm-1": 495, "its_intensity_km_per_mol": 913, "total_intensity_km_per_mol": 10223, "highest_polar_longitudinal_frequency_cm-1": 725, "lines": [{"frequency_cm-1": 121, "symmetry": "B1 (∥ a)", "relative_intensity": 7, "raman_active": true, "kinetic_energy": "O 46%, Co 34%, Mg 20%"}, {"frequency_cm-1": 139, "symmetry": "A2", "relative_intensity": null, "raman_active": true, "kinetic_energy": "Co 40%, O 39%, Mg 21%"}, {"frequency_cm-1": 193, "symmetry": "A1 (∥ c)", "relative_intensity": 7, "raman_active": true, "kinetic_energy": "Mg 49%, Co 30%, O 21%"}, {"frequency_cm-1": 204, "symmetry": "A2", "relative_intensity": null, "raman_active": true, "kinetic_energy": "Mg 64%, O 18%, Co 18%"}, {"frequency_cm-1": 210, "symmetry": "A1 (∥ c)", "relative_intensity": 2, "raman_active": true, "kinetic_energy": "O 54%, Mg 43%"}, {"frequency_cm-1": 212, "symmetry": "B2 (∥ b)", "relative_intensity": 0, "raman_active": true, "kinetic_energy": "Mg 66%, O 31%"}, {"frequency_cm-1": 216, "symmetry": "B1 (∥ a)", "relative_intensity": 29, "raman_active": true, "kinetic_energy": "O 42%, Mg 39%, Co 18%"}, {"frequency_cm-1": 239, "symmetry": "A2", "relative_intensity": null, "raman_active": true, "kinetic_energy": "Mg 38%, Co 32%, O 29%"}, {"frequency_cm-1": 239, "symmetry": "A1 (∥ c)", "relative_intensity": 0, "raman_active": true, "kinetic_energy": "O 41%, Mg 36%, Co 23%"}, {"frequency_cm-1": 244, "symmetry": "B2 (∥ b)", "relative_intensity": 9, "raman_active": true, "kinetic_energy": "Mg 39%, O 33%, Co 28%"}, {"frequency_cm-1": 244, "symmetry": "A1 (∥ c)", "relative_intensity": 0, "raman_active": true, "kinetic_energy": "O 40%, Mg 31%, Co 29%"}, {"frequency_cm-1": 252, "symmetry": "B2 (∥ b)", "relative_intensity": 7, "raman_active": true, "kinetic_energy": "Mg 58%, O 26%, Co 16%"}, {"frequency_cm-1": 253, "symmetry": "A2", "relative_intensity": null, "raman_active": true, "kinetic_energy": "Mg 42%, Co 35%, O 23%"}, {"frequency_cm-1": 255, "symmetry": "B1 (∥ a)", "relative_intensity": 20, "raman_active": true, "kinetic_energy": "O 75%, Mg 19%"}, {"frequency_cm-1": 269, "symmetry": "A2", "relative_intensity": null, "raman_active": true, "kinetic_energy": "O 65%, Mg 19%, Co 15%"}, {"frequency_cm-1": 291, "symmetry": "B1 (∥ a)", "relative_intensity": 30, "raman_active": true, "kinetic_energy": "Mg 68%, O 20%"}, {"frequency_cm-1": 291, "symmetry": "B2 (∥ b)", "relative_intensity": 9, "raman_active": true, "kinetic_energy": "Co 41%, O 33%, Mg 26%"}, {"frequency_cm-1": 297, "symmetry": "B1 (∥ a)", "relative_intensity": 19, "raman_active": true, "kinetic_energy": "Co 56%, Mg 27%, O 17%"}, {"frequency_cm-1": 308, "symmetry": "A1 (∥ c)", "relative_intensity": 3, "raman_active": true, "kinetic_energy": "Mg 43%, Co 34%, O 23%"}, {"frequency_cm-1": 314, "symmetry": "A2", "relative_intensity": null, "raman_active": true, "kinetic_energy": "Mg 44%, O 37%, Co 20%"}, {"frequency_cm-1": 315, "symmetry": "B2 (∥ b)", "relative_intensity": 9, "raman_active": true, "kinetic_energy": "Mg 43%, O 39%, Co 18%"}, {"frequency_cm-1": 325, "symmetry": "A2", "relative_intensity": null, "raman_active": true, "kinetic_energy": "Mg 52%, O 26%, Co 22%"}, {"frequency_cm-1": 326, "symmetry": "B1 (∥ a)", "relative_intensity": 0, "raman_active": true, "kinetic_energy": "Mg 66%, O 24%"}, {"frequency_cm-1": 331, "symmetry": "A1 (∥ c)", "relative_intensity": 0, "raman_active": true, "kinetic_energy": "O 68%, Mg 27%"}, {"frequency_cm-1": 343, "symmetry": "A1 (∥ c)", "relative_intensity": 8, "raman_active": true, "kinetic_energy": "Mg 57%, O 28%, Co 15%"}, {"frequency_cm-1": 345, "symmetry": "B2 (∥ b)", "relative_intensity": 18, "raman_active": true, "kinetic_energy": "Co 49%, Mg 39%"}, {"frequency_cm-1": 349, "symmetry": "A1 (∥ c)", "relative_intensity": 2, "raman_active": true, "kinetic_energy": "O 59%, Mg 33%"}, {"frequency_cm-1": 354, "symmetry": "B1 (∥ a)", "relative_intensity": 1, "raman_active": true, "kinetic_energy": "O 64%, Co 19%, Mg 17%"}, {"frequency_cm-1": 361, "symmetry": "A2", "relative_intensity": null, "raman_active": true, "kinetic_energy": "Mg 46%, O 45%"}, {"frequency_cm-1": 363, "symmetry": "B2 (∥ b)", "relative_intensity": 10, "raman_active": true, "kinetic_energy": "O 73%, Co 16%"}, {"frequency_cm-1": 379, "symmetry": "B2 (∥ b)", "relative_intensity": 11, "raman_active": true, "kinetic_energy": "Mg 79%, O 16%"}, {"frequency_cm-1": 391, "symmetry": "A1 (∥ c)", "relative_intensity": 5, "raman_active": true, "kinetic_energy": "O 45%, Mg 43%"}, {"frequency_cm-1": 398, "symmetry": "B1 (∥ a)", "relative_intensity": 3, "raman_active": true, "kinetic_energy": "O 41%, Co 30%, Mg 30%"}, {"frequency_cm-1": 411, "symmetry": "A2", "relative_intensity": null, "raman_active": true, "kinetic_energy": "Co 62%, Mg 30%"}, {"frequency_cm-1": 418, "symmetry": "A1 (∥ c)", "relative_intensity": 41, "raman_active": true, "kinetic_energy": "Mg 53%, Co 31%, O 15%"}, {"frequency_cm-1": 431, "symmetry": "B2 (∥ b)", "relative_intensity": 14, "raman_active": true, "kinetic_energy": "O 63%, Mg 33%"}, {"frequency_cm-1": 443, "symmetry": "B2 (∥ b)", "relative_intensity": 4, "raman_active": true, "kinetic_energy": "Mg 41%, O 41%, Co 18%"}, {"frequency_cm-1": 445, "symmetry": "B1 (∥ a)", "relative_intensity": 0, "raman_active": true, "kinetic_energy": "Mg 44%, Co 30%, O 26%"}, {"frequency_cm-1": 449, "symmetry": "A2", "relative_intensity": null, "raman_active": true, "kinetic_energy": "O 81%"}, {"frequency_cm-1": 455, "symmetry": "A1 (∥ c)", "relative_intensity": 67, "raman_active": true, "kinetic_energy": "O 65%, Co 18%, Mg 17%"}, {"frequency_cm-1": 465, "symmetry": "B1 (∥ a)", "relative_intensity": 6, "raman_active": true, "kinetic_energy": "O 82%"}, {"frequency_cm-1": 488, "symmetry": "A1 (∥ c)", "relative_intensity": 72, "raman_active": true, "kinetic_energy": "O 86%", "motion": "stretches Co–O"}, {"frequency_cm-1": 495, "symmetry": "B2 (∥ b)", "relative_intensity": 100, "raman_active": true, "kinetic_energy": "O 67%, Co 26%"}, {"frequency_cm-1": 498, "symmetry": "A1 (∥ c)", "relative_intensity": 72, "raman_active": true, "kinetic_energy": "O 81%"}, {"frequency_cm-1": 508, "symmetry": "B1 (∥ a)", "relative_intensity": 8, "raman_active": true, "kinetic_energy": "O 91%", "motion": "stretches Co–O"}, {"frequency_cm-1": 527, "symmetry": "A1 (∥ c)", "relative_intensity": 12, "raman_active": true, "kinetic_energy": "O 85%"}, {"frequency_cm-1": 528, "symmetry": "A2", "relative_intensity": null, "raman_active": true, "kinetic_energy": "O 77%, Co 16%", "motion": "stretches Co–O"}, {"frequency_cm-1": 540, "symmetry": "A2", "relative_intensity": null, "raman_active": true, "kinetic_energy": "O 92%", "motion": "stretches Co–O"}, {"frequency_cm-1": 541, "symmetry": "B2 (∥ b)", "relative_intensity": 37, "raman_active": true, "kinetic_energy": "O 88%"}, {"frequency_cm-1": 547, "symmetry": "B2 (∥ b)", "relative_intensity": 21, "raman_active": true, "kinetic_energy": "O 90%"}, {"frequency_cm-1": 548, "symmetry": "A2", "relative_intensity": null, "raman_active": true, "kinetic_energy": "O 89%"}, {"frequency_cm-1": 553, "symmetry": "B1 (∥ a)", "relative_intensity": 40, "raman_active": true, "kinetic_energy": "O 89%", "motion": "stretches Co–O"}, {"frequency_cm-1": 555, "symmetry": "B2 (∥ b)", "relative_intensity": 82, "raman_active": true, "kinetic_energy": "O 85%", "motion": "stretches Co–O"}, {"frequency_cm-1": 559, "symmetry": "A2", "relative_intensity": null, "raman_active": true, "kinetic_energy": "O 94%"}, {"frequency_cm-1": 577, "symmetry": "B1 (∥ a)", "relative_intensity": 41, "raman_active": true, "kinetic_energy": "O 95%", "motion": "stretches Co–O"}, {"frequency_cm-1": 583, "symmetry": "A2", "relative_intensity": null, "raman_active": true, "kinetic_energy": "O 84%", "motion": "stretches Co–O"}, {"frequency_cm-1": 585, "symmetry": "B2 (∥ b)", "relative_intensity": 20, "raman_active": true, "kinetic_energy": "O 92%"}, {"frequency_cm-1": 586, "symmetry": "A1 (∥ c)", "relative_intensity": 41, "raman_active": true, "kinetic_energy": "O 93%", "motion": "stretches Co–O"}, {"frequency_cm-1": 595, "symmetry": "B1 (∥ a)", "relative_intensity": 92, "raman_active": true, "kinetic_energy": "O 69%, Co 24%", "motion": "stretches Co–O"}, {"frequency_cm-1": 598, "symmetry": "A2", "relative_intensity": null, "raman_active": true, "kinetic_energy": "O 94%", "motion": "stretches Co–O"}, {"frequency_cm-1": 598, "symmetry": "A1 (∥ c)", "relative_intensity": 18, "raman_active": true, "kinetic_energy": "O 95%", "motion": "stretches Co–O"}, {"frequency_cm-1": 600, "symmetry": "B2 (∥ b)", "relative_intensity": 6, "raman_active": true, "kinetic_energy": "O 85%", "motion": "stretches Co–O"}, {"frequency_cm-1": 614, "symmetry": "A1 (∥ c)", "relative_intensity": 46, "raman_active": true, "kinetic_energy": "O 84%", "motion": "stretches Co–O"}, {"frequency_cm-1": 618, "symmetry": "B2 (∥ b)", "relative_intensity": 21, "raman_active": true, "kinetic_energy": "O 94%", "motion": "stretches Co–O"}, {"frequency_cm-1": 618, "symmetry": "B1 (∥ a)", "relative_intensity": 29, "raman_active": true, "kinetic_energy": "O 92%", "motion": "stretches Co–O"}, {"frequency_cm-1": 638, "symmetry": "B1 (∥ a)", "relative_intensity": 15, "raman_active": true, "kinetic_energy": "O 90%", "motion": "stretches Co–O"}, {"frequency_cm-1": 659, "symmetry": "B2 (∥ b)", "relative_intensity": 1, "raman_active": true, "kinetic_energy": "O 96%", "motion": "stretches Co–O"}, {"frequency_cm-1": 659, "symmetry": "A2", "relative_intensity": null, "raman_active": true, "kinetic_energy": "O 98%", "motion": "stretches Co–O"}, {"frequency_cm-1": 678, "symmetry": "A1 (∥ c)", "relative_intensity": 3, "raman_active": true, "kinetic_energy": "O 80%, Co 17%", "motion": "stretches Co–O"}]}, "structure": {"cell": {"a": 17.242, "b": 4.915, "c": 5.189}, "sites": [["Mg", "4a", 0, 0.228, 0], ["Mg", "8b", 0.192, 0.2446, 0.1552], ["Co", "8b", 0.1022, 0.2508, 0.5742], ["O", "4a", 0, 0.3818, 0.6287], ["O", "8b", 0.076, 0.0601, 0.2602], ["O", "8b", 0.1331, 0.4447, 0.8756], ["O", "8b", 0.2031, 0.1366, 0.5321]], "relaxed_in": "r²SCAN+U (U = 2.3 eV on Co)", "starting_structure": "a calculated one from the Materials Project"}, "ground_state": {"method": "r²SCAN+U", "program": "dft", "energy_above_hull_meV_per_atom": 137, "magnetic_order": "ferromagnetic", "kind_of_order_is_decided_in_this_method": false}, "notes_on_the_results": {"notes": ["Those differ slightly, which adds to the error of any difference between the runs, and can by itself fail a check.", "The second strongest line, at 595 cm⁻¹, is 92% as strong as the strongest, so a small error could make them change places.", "The Born charges, as means over directions and each element's atoms, are 2.13 for Mg, 3.73 for Co and −1.98 for O. A line's dipole needn't follow from the mean Born charges, since their principal values run from 1.63 to 2.84 for Mg, from 2.62 to 5.15 for Co and from −4.10 to −0.68 for O.", "The remaining notes are on the crystal's structure and ground state.", "The crystal's relaxation began in space group Cc with 24 atoms in the primitive cell, and ended within 0.03 Å of the higher symmetry of space group Cmc2_1.", "The magnetic order is undecided, since the lowest states are too close to rank with confidence."]}, "run_times": {"this_property": ["r²SCAN+U finite-difference Γ-point phonons with their ground state (24 atoms, 196 k-points, spin-polarised): 71 min on 16 vCPUs (Intel Xeon).", "r²SCAN+U single point with Berry-phase polarisation, 9 runs (24 atoms, 448 k-points, spin-polarised): 7.8 to 42 min each on 16 vCPUs, summing to 2.1 h.", "r²SCAN+U single point with Berry-phase polarisation, 64 runs (24 atoms, 448 k-points, spin-polarised): 78 s to 9.9 min each on 16 vCPUs, summing to 3.5 h.", "HSE06 single point (24 atoms, 36 k-points, spin-polarised): 26 min on 16 vCPUs (AMD EPYC).", "HSE06 DFPT permittivity and Born charges with their ground state (24 atoms, 36 k-points, further k-points of its own for the field's response, spin-polarised): 93 min on 32 vCPUs (Intel Xeon).", "Together these used 165 vCPU-hours."]}}